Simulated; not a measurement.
{"formula": "GeTe", "space_group": "Pnma", "property": "spin–orbit splittings at the band edges", "method": {"name": "r²SCAN with spin–orbit coupling", "program": "dft", "known_error": "In our tests on 11 semiconductors with no atom heavier than tellurium, r²SCAN's split-off energies were typically 5% under the measured ones (in Carrier and Wei, arXiv:cond-mat/0403409), while its gaps are usually too narrow, and its spin splittings have had only one test against measurement (Sakano et al., arXiv:1205.3005)."}, "notes": ["The bands, and so the gap, were made self-consistent with spin–orbit coupling, with no atom moved.", "The crystal has an inversion, which with time reversal keeps every level twofold, so no band's spins are split.", "Coordinates of k are in the reciprocal axes of the conventional cell.", "The remaining notes are on the crystal's structure and ground state.", "A crystal with this formula and space group has been made, but this one began from another, predicted structure, and needn't have the same arrangement of atoms."], "caution": "The crystal's structure or ground state is in some doubt; see the notes after the results.", "values": {"r²SCAN_gap_without_the_coupling_eV": 0.3, "r²SCAN_gap_with_the_coupling_eV": 0.25, "valence_top_at": "near k = (0, 0, 0.47)", "conduction_bottom_at": "near k = (0, 0.03, 0.5)", "valence_spin_splitting_meV": 0, "valence_spin_splitting_coefficient_α_eV_Å": 0, "conduction_spin_splitting_meV": 0, "conduction_spin_splitting_coefficient_α_eV_Å": 0}, "measured": ["Measured on GeTe (distorted rock salt, R3m): band gap 0.6 eV.", "Measured on GeTe (R3m): optical gap 0.5 eV.", "Measured on GeTe (R3m): optical gap 0.8 eV (crystalline, approximate absorption edge, probably Burstein-shifted above the true gap)."], "structure": {"cell": {"a": 11.984, "b": 4.183, "c": 4.262}, "sites": [["Ge", "4c", 0.1356, 0.25, 0.2059], ["Te", "4c", 0.3737, 0.25, 0.2537]], "relaxed_in": "r²SCAN+rVV10", "starting_structure": "a calculated one from the Alexandria database"}, "ground_state": {"method": "r²SCAN+rVV10", "program": "dft", "energy_above_hull_meV_per_atom": 42, "magnetic_order": "none"}, "notes_on_the_results": {"notes": ["Without the coupling, neither edge is a threefold level that lies clear of the other bands, so no split-off energy is given.", "The remaining notes are on the crystal's structure and ground state.", "The crystal lies 42 meV per atom above another structure of this formula, one from Alexandria in space group R-3m, whose strongest bonds, judged by their lengths, form layers.", "In r²SCAN+rVV10, a gap as narrow as this crystal's is often half the real one, or less."]}, "run_times": {"this_property": ["r²SCAN single point, 2 runs (8 atoms): 7 s (50 k-points) and 10 s (196 k-points) on 4 vCPUs (AMD EPYC).", "r²SCAN single point with band energies (8 atoms, 120 k-points, bands at 132 k-points): 8 s on 16 vCPUs (AMD EPYC).", "r²SCAN single point with band energies, 5 runs (8 atoms, 120 k-points): from 13 s (bands at 29 k-points) to 18 s (bands at 62 k-points) on 4 vCPUs (AMD EPYC), summing to 77 s.", "r²SCAN+SOC single point with band energies (8 atoms, 80 k-points, with a search for the band edges over many further k-points): 14 s on 16 vCPUs (AMD EPYC).", "Together these used 12 vCPU-minutes."]}}